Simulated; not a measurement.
{"formula": "Sc4Al3Si", "space_group": "Pmm2", "property": "relaxed structure and formation energy", "method": {"name": "r²SCAN", "program": "dft", "known_error": "On alloys and other crystals with few anions or none in our tests, it missed measured formation enthalpies by 0.05 eV per atom and volumes by 1.5% on average. Its competing phases and elements may have used any of our builds. Put on one zero, their energies agreed within 0.13 meV per atom in nine of ten, but about one magnetic run in fifty ended in another state."}, "notes": ["A learned potential took the relaxation's first steps, and DFT finished it. No distortion of lower symmetry was looked for, except any that an order of spins or orbitals brings, so the crystal may be unstable against one.", "The hull is built from a list of measured and predicted phases of these elements, in the same method. Most of those were relaxed by a learned potential and then loosely by DFT, which in a few left the potential's cell as it was.", "In our tests the cohesive energies of 22 transition metals missed by 0.4 eV per atom on average, and a compound carries its elements' errors in proportion.", "The states at the Fermi level are averaged over about 0.1 eV.", "A label such as Sc1 counts that element's sites, in the structure's order.", "The formation energy is relative to hcp Sc (ferromagnetic in r²SCAN, unlike the real metal; the moments lower that metal by about 40 meV per Sc atom), fcc Al and diamond Si.", "Our list of phases has no other structure of this formula, so none was compared."], "values": {"formation_energy_eV_per_atom": -0.506, "energy_above_hull_meV_per_atom": 96, "cohesive_energy_eV_per_atom": 4.45, "band_gap_eV": 0.0, "states_at_fermi_level_per_eV_per_atom": 0.78, "unenhanced_sommerfeld_coefficient_mJ_per_K2_per_mol_of_atoms": 1.84, "density_g_per_cm3": 2.94, "volume_Å3_per_atom": 20.42, "magnetic_order": "none", "dimensions_of_bonding": 3, "is_polar": true, "nearest_neighbours_Å": {"Al–Si": 2.51, "Al–Al": 2.57, "Sc–Si": 2.84, "Sc–Al": 2.88}, "neighbours": {"Sc1": "4 Si at 2.88 Å, 3 Al (1 at 2.90 and 2 at 2.99 Å) and 6 Sc (2 at 3.40 and 4 at 3.60 Å)", "Sc2": "7 Al (4 at 2.88, 1 at 2.94 and 2 at 3.09 Å) and 6 Sc (2 at 3.53 and 4 at 3.65 Å)", "Sc3": "5 Al (4 at 2.88 and 1 at 2.95 Å), 2 Si at 3.00 Å and 6 Sc (2 at 3.40 and 4 at 3.65 Å)", "Sc4": "1 Si at 2.84 Å, 6 Al (4 at 2.89 and 2 at 3.10 Å) and 6 Sc (2 at 3.53 and 4 at 3.60 Å)", "Al1 and Al3": "2 Al at 2.57 Å (98° apart) and 7 Sc at 2.88 to 3.10 Å", "Al2": "2 Si at 2.51 Å (101° apart) and 7 Sc (4 at 2.88, 1 at 2.94 and 2 at 2.99 Å)", "Si": "2 Al at 2.51 Å (101° apart) and 7 Sc (1 at 2.84, 4 at 2.88 and 2 at 3.00 Å)"}, "shortest_distances_of_other_pairs_Å": {"Si–Si": 3.87}, "lowest_mixture_of_other_formulas": [{"formula": "ScAl", "space_group": "Pbam", "share_of_atoms": 0.417, "formation_energy_eV_per_atom": -0.479, "structure_is_from": "OQMD"}, {"formula": "Sc5Si3", "space_group": "P6_3/mcm", "share_of_atoms": 0.333, "formation_energy_eV_per_atom": -0.81, "structure_is_from": "the Materials Project"}, {"formula": "ScAl2", "space_group": "Fd-3m", "share_of_atoms": 0.25, "formation_energy_eV_per_atom": -0.53, "structure_is_from": "the Materials Project"}], "energy_above_that_mixture_meV_per_atom": 96}, "structure": {"cell": {"a": 3.869, "b": 4.087, "c": 10.331}, "sites": [["Sc", "1a", 0, 0, 0], ["Sc", "1b", 0, 0.5, 0.4961], ["Sc", "1c", 0.5, 0, 0.2704], ["Sc", "1d", 0.5, 0.5, 0.7823], ["Al", "1a", 0, 0, 0.7198], ["Al", "1b", 0, 0.5, 0.2117], ["Al", "1c", 0.5, 0, 0.5563], ["Si", "1d", 0.5, 0.5, 0.0573]], "relaxed_in": "r²SCAN", "before_relaxation": {"source": "a guess, made by putting other elements into a known structure and scaling its cell", "space_group": "Pmm2", "cell": {"a": 3.859, "b": 4.117, "c": 10.288}, "sites": [["Sc", "1a", 0, 0, 0], ["Sc", "1b", 0, 0.5, 0.4985], ["Sc", "1c", 0.5, 0, 0.2717], ["Sc", "1d", 0.5, 0.5, 0.7805], ["Al", "1a", 0, 0, 0.7214], ["Al", "1b", 0, 0.5, 0.2177], ["Al", "1c", 0.5, 0, 0.5536], ["Si", "1d", 0.5, 0.5, 0.0569]]}}, "notes_on_the_results": {"notes": ["No lower state came from starting with parallel or opposed spins. The first, coarse run had moments, which died in the relaxation."]}, "run_times": {"relaxation_and_ground_state": ["The learned potential PET-MAD, first guess at the structure, which DFT may not use (8 atoms): 11 s on 4 vCPUs (AMD EPYC).", "r²SCAN single point, 13 runs (8 atoms): from 13 s (196 k-points, light settings) to 69 s (196 k-points, spin-polarised, light settings) on 4 vCPUs (AMD EPYC), summing to 6.7 min.", "r²SCAN relaxation, 2 runs (8 atoms, 240 k-points, spin-polarised, 9 steps): 48 to 50 s each on 16 vCPUs (AMD EPYC).", "r²SCAN single point with band energies (8 atoms, 288 k-points, bands at 249 k-points): 10 s on 16 vCPUs (AMD EPYC).", "Together these used 56 vCPU-minutes."]}}